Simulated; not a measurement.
{"material": "amorphous SiO₂/largely crystalline HfO₂ with an oxide layer of 75% Sr and 25% Ga", "family": "dipole layers between amorphous silica and largely crystalline hafnia", "design": {"dopant": "Sr", "codopant": "Ga", "share": 25}, "added_cations_1e14_per_cm2": {"Ga": 1.81, "Sr": 5.44}, "method": "Learned potentials made this structure. NEP89 quenched the two films, and PET-MAD relaxed them, and then, with every mass set to 25 u, melted the middle of the stack at 5000 K, held it at 3200 K for 4.5 ps, cooled it to 1400 K in 9 ps and then to 100 K, and relaxed it. r²SCAN at 500 eV (PAW, Γ point, dipole correction) then relaxed it for up to 12 steps, towards 0.12 eV/Å. Atoms tagged 0 stayed where the potentials put them, and those tagged 2 moved as one body. The undoped stacks' and crystalline oxides' values were calculated beforehand in the DFT code, with the same PAW files. A threshold shift is the vacuum step of a blank, which is the same stack with a layer of HfO₂, less this stack's.", "check_against_measurements": "This method missed its check: for six elements, differences between mean shifts were 0.32 V off, where 0.25 was allowed and predicting no change gives 0.44. That supports a large change's direction, and not its size. The other quantities are unchecked. No measured shift was compared for Ga. Measured with Sr alone, in other stacks: the most negative of five caps of unknown dose (Kirsch et al., Applied Physics Letters, 2008), whose shifts were 0.25 to 0.6 V in size (Sivasubramani et al., VLSI Symposium 2007).", "limits": "There is no silicon channel, gate metal or fixed charge, and the layer was put at the interface by hand. The potentials have no explicit long-range electrostatics. PET-MAD's energies favour large dipoles more than r²SCAN's do, so it probably exaggerates differences between layers. The slab's free faces can set its gap. The melt's height is fixed by an assumed volume for each oxide, which the added thickness mostly repeats.", "note": "This is one small glass. Its step scatters from glass to glass by 0.6 to 1.2 V, depending on the layer, so only the mean of many is a prediction. A state's shares are as the DFT code divides it among the atoms, and another division would give other shares.", "zero_of_the_shifts": "The blank only adds HfO₂ to HfO₂, which should shift nothing, yet its vacuum step lies 0.26 ± 0.05 V from that of the stack with no layer, for an unknown cause. So the zero of these shifts is unsure by about that much, and those from the blank were mostly more negative than the measured ones.", "threshold_shift_of_all_cells_V": {"mean": -0.777, "standard_error": 0.074, "cells": 128, "mean_from_the_stack_with_no_layer": -0.512}, "r2SCAN": {"vacuum_step_hafnia_less_silica_eV": 0.512, "slab_gap_eV": 3.429, "highest_filled_state_shares": {"O": 0.95, "Si": 0.0, "Hf": 0.04, "Sr": 0.01, "Ga": 0.0}, "lowest_empty_state_shares": {"O": 0.66, "Si": 0.27, "Hf": 0.01, "Sr": 0.06, "Ga": 0.01}, "threshold_shift_V": -1.94, "largest_force_left_eV_per_angstrom": 0.069, "dopants": {"Ga": {"effective_coordination_number": 3.89, "oxygen_bond_angstrom": 1.854, "share_of_its_oxygens_on_Si": 0.43, "share_of_its_oxygens_on_Hf": 0.57}, "Sr": {"effective_coordination_number": 5.3, "oxygen_bond_angstrom": 2.531, "share_of_its_oxygens_on_Si": 0.3, "share_of_its_oxygens_on_Hf": 0.77}}, "Si_O_Si_bridges": 43, "oxygens_on_one_Si": 10, "O_O_bonds": 0}, "structure_from_the_learned_potentials": {"cell_angstrom": [10.5, 10.5, 29.0], "elements": "O Si Si Si O O O Si O O O Si Si O Si O Si Si Si O Si O O Si O O O Si Si O O O O O Si O O Si O O Si O O O O Si O O Si O O O O Si O Si O O O Si Si O O Si O O O O O O O O O O O O O O O Hf O O O Hf O O O Hf O O Hf O Hf O O O O Hf O O O Hf O O Hf O O Hf Hf Hf O O O Hf O Hf O O O O O Hf Hf Hf Hf O O O Hf Hf O O Hf O O O Hf Hf Hf O Hf O O O Sr Sr O Ga O O O Sr O O Ga O Sr Sr O Sr O", "tags": "00111100000110111001000110100110001110100111110011010100111110001101111012212111111212121221211121122221122121122121221212122111122212221121222111111111111111111", "positions_angstrom": [[3.377, 3.662, 5.904], [4.443, 4.417, 6.887], [7.223, 6.588, 9.079], [4.601, 5.011, 15.112], [7.718, 7.107, 12.476], [8.663, 8.976, 14.3], [4.053, 10.207, 8.352], [3.452, 9.07, 7.349], [10.32, 10.194, 5.717], [0.429, 7.787, 7.0], [9.6, 4.135, 7.215], [7.716, 4.315, 14.351], [4.919, 0.463, 9.49], [0.727, 4.237, 5.26], [3.981, 5.268, 12.266], [4.154, 1.816, 9.869], [9.761, 7.058, 10.687], [1.226, 7.245, 8.349], [0.24, 4.218, 8.334], [6.309, 9.176, 13.027], [5.361, 7.169, 6.832], [0.87, 9.965, 8.172], [9.397, 2.346, 5.226], [7.397, 8.162, 13.708], [0.875, 1.068, 10.062], [4.699, 8.564, 6.445], [8.043, 2.766, 10.561], [9.644, 3.925, 5.628], [10.428, 0.563, 8.847], [2.381, 9.281, 13.97], [8.993, 0.362, 9.667], [4.219, 6.012, 6.765], [7.773, 5.666, 7.859], [6.551, 6.678, 5.84], [1.253, 2.114, 11.252], [4.42, 4.229, 11.061], [10.198, 3.421, 9.551], [0.819, 9.331, 6.672], [2.684, 6.134, 11.938], [2.749, 7.837, 8.187], [1.814, 3.294, 6.106], [8.491, 7.453, 9.701], [1.736, 1.223, 12.488], [8.15, 2.778, 14.719], [5.305, 6.198, 12.427], [5.738, 10.396, 12.193], [6.019, 4.172, 6.495], [0.948, 5.666, 8.445], [7.687, 1.188, 10.218], [6.466, 0.919, 9.168], [9.992, 1.498, 7.594], [10.349, 7.557, 12.066], [1.41, 1.772, 5.696], [3.713, 3.368, 9.899], [2.364, 9.515, 6.221], [7.235, 5.285, 6.35], [6.66, 7.419, 14.895], [2.182, 3.261, 10.546], [0.548, 7.684, 9.753], [9.337, 3.714, 10.861], [6.816, 5.852, 11.992], [4.112, 3.984, 8.412], [5.928, 7.349, 8.36], [10.37, 1.303, 6.012], [6.784, 5.704, 10.361], [10.376, 2.938, 11.926], [1.483, 3.366, 7.704], [7.163, 0.659, 11.689], [4.989, 9.949, 10.773], [9.526, 5.354, 10.962], [4.674, 0.732, 13.011], [8.346, 4.826, 5.233], [4.127, 9.103, 16.088], [3.343, 5.414, 21.956], [10.342, 0.164, 21.953], [6.228, 4.659, 14.989], [6.842, 7.942, 21.766], [8.728, 4.323, 17.021], [4.689, 9.315, 18.923], [3.267, 8.201, 19.583], [7.159, 1.865, 17.75], [1.604, 1.524, 20.149], [1.251, 6.453, 15.168], [10.343, 3.94, 23.342], [6.128, 6.234, 17.758], [8.591, 2.647, 23.713], [8.138, 4.176, 19.552], [1.592, 1.277, 22.236], [9.076, 5.216, 14.567], [5.092, 7.899, 23.722], [3.343, 3.939, 23.339], [0.879, 3.751, 16.187], [5.094, 1.276, 22.236], [9.25, 0.536, 15.906], [3.187, 7.13, 17.816], [10.433, 5.959, 18.291], [3.341, 2.688, 21.753], [9.109, 9.042, 16.438], [4.643, 6.6, 20.052], [1.596, 5.087, 23.773], [3.342, 0.161, 21.95], [8.592, 6.532, 22.253], [1.592, 2.646, 23.707], [5.252, 3.738, 19.137], [2.364, 8.1, 15.7], [8.593, 10.343, 23.77], [10.343, 5.416, 21.96], [10.323, 5.516, 16.262], [10.341, 9.196, 23.349], [3.469, 2.484, 19.599], [2.701, 4.272, 19.173], [5.092, 2.646, 23.708], [10.335, 2.692, 21.755], [8.807, 2.288, 16.761], [5.093, 5.086, 23.772], [0.014, 7.641, 19.493], [10.333, 7.943, 21.767], [8.59, 7.9, 23.728], [8.606, 6.935, 19.974], [6.841, 2.69, 21.753], [4.238, 6.568, 15.368], [8.592, 1.28, 22.239], [6.889, 2.644, 19.608], [5.095, 6.528, 22.25], [6.844, 3.939, 23.341], [1.612, 6.708, 20.208], [5.2, 1.389, 20.113], [8.56, 1.1, 20.159], [8.056, 5.788, 18.317], [3.342, 9.195, 23.345], [6.844, 5.415, 21.958], [1.594, 10.342, 23.767], [10.448, 0.439, 19.453], [5.091, 10.342, 23.768], [1.59, 7.9, 23.72], [8.594, 5.088, 23.774], [5.61, 7.839, 16.492], [4.211, 5.419, 18.494], [6.843, 9.194, 23.348], [10.214, 1.868, 18.149], [1.593, 6.529, 22.25], [6.843, 0.162, 21.953], [3.34, 7.94, 21.765], [8.823, 7.036, 16.783], [7.004, 9.337, 19.634], [0.288, 3.93, 19.615], [3.12, 1.617, 15.206], [2.516, 2.91, 16.335], [7.032, 9.186, 17.033], [3.092, 1.899, 17.792], [3.951, 4.24, 16.413], [0.658, 5.408, 13.119], [0.671, 8.788, 16.449], [9.446, 9.334, 18.607], [2.991, 0.553, 13.797], [3.84, 4.505, 13.717], [9.233, 0.8, 13.601], [4.967, 0.633, 16.97], [1.374, 9.26, 19.528], [2.134, 8.466, 11.709], [7.435, 4.494, 12.683]]}, "structure_after_r2SCAN": {"cell_angstrom": [10.5, 10.5, 29.0], "elements": "O Si Si Si O O O Si O O O Si Si O Si O Si Si Si O Si O O Si O O O Si Si O O O O O Si O O Si O O Si O O O O Si O O Si O O O O Si O Si O O O Si Si O O Si O O O O O O O O O O O O O O O Hf O O O Hf O O O Hf O O Hf O Hf O O O O Hf O O O Hf O O Hf O O Hf Hf Hf O O O Hf O Hf O O O O O Hf Hf Hf Hf O O O Hf Hf O O Hf O O O Hf Hf Hf O Hf O O O Sr Sr O Ga O O O Sr O O Ga O Sr Sr O Sr O", "tags": "00111100000110111001000110100110001110100111110011010100111110001101111012212111111212121221211121122221122121122121221212122111122212221121222111111111111111111", "positions_angstrom": [[3.377, 3.662, 5.904], [4.443, 4.417, 6.887], [7.228, 6.605, 9.066], [4.517, 5.13, 15.064], [7.676, 7.24, 12.328], [8.649, 9.113, 14.2], [4.053, 10.207, 8.352], [3.452, 9.07, 7.349], [10.32, 10.194, 5.717], [0.429, 7.787, 7.0], [9.6, 4.135, 7.215], [7.619, 4.48, 14.304], [4.91, 0.49, 9.478], [0.727, 4.237, 5.26], [3.934, 5.36, 12.205], [4.143, 1.842, 9.863], [9.746, 7.061, 10.679], [1.226, 7.245, 8.349], [0.24, 4.218, 8.334], [6.283, 9.279, 13.006], [5.361, 7.169, 6.832], [0.87, 9.965, 8.172], [9.397, 2.346, 5.226], [7.414, 8.265, 13.605], [0.874, 1.078, 10.05], [4.699, 8.564, 6.445], [8.011, 2.817, 10.519], [9.644, 3.925, 5.628], [10.428, 0.563, 8.847], [2.246, 9.441, 13.993], [8.98, 0.402, 9.664], [4.219, 6.012, 6.765], [7.773, 5.666, 7.859], [6.551, 6.678, 5.84], [1.232, 2.15, 11.225], [4.388, 4.285, 11.039], [10.186, 3.406, 9.53], [0.819, 9.331, 6.672], [2.61, 6.177, 11.864], [2.749, 7.837, 8.187], [1.814, 3.294, 6.106], [8.496, 7.47, 9.658], [1.728, 1.284, 12.455], [8.061, 2.947, 14.641], [5.231, 6.335, 12.326], [5.697, 10.487, 12.178], [6.019, 4.172, 6.495], [0.948, 5.666, 8.445], [7.66, 1.237, 10.185], [6.45, 0.951, 9.124], [9.992, 1.498, 7.594], [10.319, 7.547, 12.065], [1.41, 1.772, 5.696], [3.698, 3.391, 9.9], [2.364, 9.515, 6.221], [7.235, 5.285, 6.35], [6.664, 7.466, 14.743], [2.156, 3.29, 10.505], [0.534, 7.687, 9.742], [9.317, 3.741, 10.825], [6.748, 5.968, 11.936], [4.112, 3.984, 8.412], [5.928, 7.349, 8.36], [10.37, 1.303, 6.012], [6.759, 5.723, 10.321], [10.344, 2.961, 11.893], [1.483, 3.366, 7.704], [7.116, 0.747, 11.654], [4.98, 9.996, 10.762], [9.506, 5.366, 10.918], [4.629, 0.815, 12.993], [8.346, 4.826, 5.233], [4.062, 9.257, 15.96], [3.086, 5.73, 21.847], [10.085, 0.479, 21.844], [6.135, 4.772, 14.972], [6.584, 8.257, 21.657], [8.601, 4.527, 16.925], [4.413, 9.641, 18.883], [3.008, 8.504, 19.506], [6.907, 2.106, 17.66], [1.348, 1.845, 20.042], [1.131, 6.682, 15.098], [10.086, 4.256, 23.233], [5.946, 6.497, 17.662], [8.334, 2.962, 23.604], [7.898, 4.439, 19.439], [1.335, 1.592, 22.127], [8.964, 5.404, 14.48], [4.834, 8.214, 23.613], [3.086, 4.254, 23.23], [0.785, 4.024, 15.978], [4.837, 1.592, 22.127], [9.085, 0.736, 15.838], [2.911, 7.423, 17.698], [10.197, 6.207, 18.214], [3.084, 3.003, 21.644], [8.958, 9.268, 16.402], [4.382, 6.9, 19.924], [1.339, 5.402, 23.664], [3.085, 0.476, 21.841], [8.335, 6.848, 22.144], [1.334, 2.962, 23.598], [5.005, 4.048, 19.054], [2.215, 8.261, 15.767], [8.336, 10.659, 23.661], [10.086, 5.732, 21.852], [10.163, 5.756, 16.19], [10.084, 9.512, 23.24], [3.224, 2.792, 19.497], [2.458, 4.568, 19.01], [4.835, 2.961, 23.599], [10.078, 3.007, 21.646], [8.568, 2.486, 16.695], [4.836, 5.401, 23.663], [-0.219, 7.931, 19.394], [10.076, 8.259, 21.658], [8.333, 8.216, 23.619], [8.357, 7.23, 19.84], [6.584, 3.005, 21.644], [4.172, 6.694, 15.288], [8.335, 1.595, 22.13], [6.628, 2.92, 19.514], [4.838, 6.844, 22.141], [6.587, 4.254, 23.232], [1.372, 7.011, 20.095], [4.949, 1.694, 20.0], [8.302, 1.407, 20.045], [7.87, 6.035, 18.223], [3.085, 9.51, 23.236], [6.587, 5.73, 21.849], [1.336, 10.657, 23.658], [10.212, 0.731, 19.382], [4.834, 10.657, 23.659], [1.333, 8.216, 23.611], [8.337, 5.403, 23.665], [5.56, 8.0, 16.273], [3.987, 5.707, 18.385], [6.586, 9.51, 23.239], [10.002, 2.133, 18.046], [1.336, 6.845, 22.141], [6.586, 0.477, 21.844], [3.083, 8.255, 21.656], [8.646, 7.256, 16.656], [6.755, 9.601, 19.536], [0.05, 4.191, 19.526], [3.03, 1.82, 15.132], [2.364, 3.112, 16.246], [6.875, 9.408, 16.898], [2.845, 2.11, 17.723], [3.818, 4.406, 16.352], [0.69, 5.379, 13.177], [0.516, 8.956, 16.504], [9.204, 9.621, 18.517], [2.946, 0.653, 13.808], [3.783, 4.618, 13.659], [9.144, 0.96, 13.557], [4.742, 0.798, 16.966], [1.126, 9.564, 19.458], [2.03, 8.52, 11.818], [7.32, 4.62, 12.651]]}, "run_times": ["melt and quench of 2 cells with the learned potential PET-MAD, 64 runs (161 atoms): 2,079 to 7,228 s each on 4 vCPUs (AMD EPYC, Intel Xeon).", "r²SCAN relaxation, 128 runs (161 atoms): 100 to 903 s each on 16 vCPUs (AMD EPYC, Intel Xeon).", "HSE06 single point, 4 runs (161 atoms): 386 to 603 s each on 16 vCPUs (AMD EPYC)."]}